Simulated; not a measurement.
{"formula": "Y9Mg5Ni4", "space_group": "P4/mmm", "property": "optical response and colour of a metal", "method": {"name": "r²SCAN", "program": "dft", "known_error": "In our tests on 21 metals, its reflectance near 633 nm missed the measured one by 4 percentage points in the median, but by 19 to 28 in copper, TiN and AuAl₂, and in an earlier test by 38 in VN."}, "notes": ["The spectrum is that of independent particles, without local fields or spin–orbit coupling. The free electrons' damping isn't calculated, but taken as 0.1 eV. The transitions between bands are smeared by 0.1 eV, and their lifetimes, which would smooth peaks and dips, are left out.", "A reflectance is a flat surface's at normal incidence, and the colour is that of its mirror reflection in daylight. They and ε are means over polarisations. The film is free-standing and has that mean ε, and the sunlight is AM1.5G. The sphere is far smaller than the wavelength, and a value for a range is a mean over photon energy.", "The lowest plasmon is taken as the first energy at which ε₁ rises through zero with an ε₂ under 2, or under 5 if that zero is sharp. The strongest peak of energy loss can lie far higher. Over 8 eV ε₁ often grazes zero, so the plasmon can be many eV wide, and another zero could have counted. Its energy hasn't been tested against measurement."], "values": {"unscreened_plasma_energy_of_free_electrons_eV": 2.41, "least_unscreened_plasma_energy_over_polarisations_eV": 2.08, "polarisation_of_plasmon_and_onset": "along c", "lowest_plasmon_eV": 12.06, "interband_onset_eV": null, "reflectance_percent": {"450 nm": 51, "550 nm": 48, "633 nm": 52, "650 nm": 52}, "permittivity_at_633_nm": {"ε1": -2.6, "ε2": 14}, "interband_ε2": {"0.5 eV": 98, "0.75 eV": 45, "1 eV": 30, "1.25 eV": 26, "1.5 eV": 19, "2 eV": 14, "3 eV": 11, "5 eV": 4.7}, "plasmonic_quality_−ε1/ε2_at_633_nm": 0.19, "colour_CIELAB": {"L*": 76, "a*": 3, "b*": -1, "C*": 3}, "sunlight_absorbed_by_an_opaque_piece_percent": 41, "daylight_through_a_10_nm_film_percent": 32, "width_of_hyperbolic_range_eV": 0.0, "absorption_of_a_small_sphere_in_water_um2_per_um3": {"400 to 700 nm": 20, "700 to 1350 nm": 6.8}, "mean_interband_ε2_from_800_to_2500_nm": 38}, "structure": {"cell": {"a": 10.934, "c": 3.652}, "sites": [["Y", "1a", 0, 0, 0], ["Y", "4k", 0.3221, 0.3221, 0.5], ["Y", "4m", 0.2756, 0, 0.5], ["Mg", "1c", 0.5, 0.5, 0], ["Mg", "4n", 0.1428, 0.5, 0], ["Ni", "4j", 0.1895, 0.1895, 0]], "relaxed_in": "r²SCAN", "starting_structure": "a guess, made by putting other elements into another crystal's structure, and relaxing or resizing it with learned potentials"}, "ground_state": {"method": "r²SCAN", "program": "dft", "energy_above_hull_meV_per_atom": 1, "magnetic_order": "none"}, "notes_on_the_results": {"notes": ["The free electrons' plasma energy is 2.41 eV (2.1 across c and 3.0 along c). The plasmon is given for light polarised along c, where the crystal conducts best. With the transitions between bands, the lowest plasmon lies at 12.06 eV, where that polarisation's ε₁ rises through zero and ε₂, with the free electrons' part, is 0.37.", "For light polarised along c, the ε₂ of the transitions between bands is already over 1 at 0.3 eV, the lowest energy that is looked at, so no onset is given. A clear window, in which it stays under 1 just above the plasmon, is looked for only where the plasmon lies under 5 eV.", "At 633 nm, depending on the polarisation, it reflects 51% across c and 55% along c, a contrast of 4 points.", "The absorption of a small sphere of it in water has no strong, clear peak between 0.5 and 5 eV, but rises to 107 μm² per μm³ by 5 eV. The sphere's plasmon needs ε₁ near −3.5 and a small ε₂."]}, "run_times": {"this_property": ["r²SCAN single point with independent-particle optics (18 atoms, 144 k-points, 72-point k-mesh for the optics, 300 bands, k·p interpolation between the k-points): 3.6 min on 4 vCPUs (AMD EPYC)."]}}